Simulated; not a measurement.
{"step": "AlCl3* → AlCl2* + Cl*", "covered_by": "CH2CHCH2*, 3 in the cell, or 3.2 a nm²", "face": "NiAl(110)", "about": "Part of a network of reactions for the thermal atomic layer deposition of NiAl on itself. The slab was cut from the crystal at rev-vdW-DF2's lattice (a = 2.881 Å), and is 6.2 Å thick, with its lowest 50% of atoms held and Al and Ni outermost. In rev-vdW-DF2 it had the lowest surface energy of 8 endings of 5 low-index faces that aren't polar, each in its smallest cell, at chemical potentials midway between those of the film's equilibria with its two neighbouring solids. In rev-vdW-DF2's tests of this slab with Cl, CO and an adatom, a finer k-mesh than the energies' moved an energy of adsorption by up to 0.02 eV (1.2%), a wider cell (where the site was the same) by 0.01 eV (1.1%), and more held layers by 0.04 eV (2.9%), where the percentages are of those energies' mean size.", "method": "Plane-wave PAW DFT in our DFT code. rev-vdW-DF2 made the structures and vibrations, from starts that learned potentials proposed, and r²SCAN+rVV10, optB88-vdW and RPBE are single points on those structures. optB88-vdW is close kin to rev-vdW-DF2, so their agreement shows little. RPBE has no dispersion, so it binds large fragments too weakly, to the slab and to each other. A star marks what is adsorbed. Energies are electronic, with no zero-point energy unless they say so. PET-MAD ran with D3 dispersion. The slab is Al32Ni32, with its lowest 32 atoms held, in a cell of 0.94 nm² by 22.5 Å, with a dipole correction. Its k-mesh is 2×2 shifted for structures and 3×3 for energies, which are extrapolated from a Gaussian smearing of 0.2 eV. Each energy had a search for lower electronic states. rev-vdW-DF2's also tested for a magnet, and the other methods have spin only where it found one. In a bond or a structure the slab's atoms are marked (s) and the layer's (l), and z is from the slab's highest atom under the layer alone. Atoms count as bonded within 1.22 times the sum of their covalent radii plus 0.1 Å, and hollows of different stacking aren't told apart. Wavenumbers are with the slab held still, so by the reduced mass the stretch of a bond to one of its atoms is too low, by up to about half where that atom is much the lighter. The layer is held still too, so the stretch of a heavy atom's bond to one of its light atoms can be several times too low. The layer's copies are spectators, and whatever the equation names is added to them. Every structure has that same count, which stay whole on the slab but are arranged anew, and its energy is taken against the layer alone, as its own search arranged it, which needn't be the lowest way. What is added can squeeze the spectators into the rest of a small cell, which can cost more than on a wide face at this coverage. Only a metal atom that is added, bare or in a complex, may bond to spectators, and not if one of its ligands is their like. Any other bond to one counts as another species, and so as another step. Whether such a layer would form, or last at a process's temperature, isn't tested here. Each reactant and product is at its lowest found, in a cell of its own with the whole layer. But AlCl3* was sought by landing the free molecule, so a lower form may lie behind a barrier. A path may pass through such a form, and the values still count from the given one.", "the_layer_alone_in_rev-vdW-DF2": {"copies_by_their_bonds": {"C to 1 Ni (×3)": 2, "C to 1 Al; C to 1 Ni (×2)": 1}}, "search": "The learned potential PET-MAD began 18 scans and 40 guesses with the bonds half made, tried tops in 64 further arrangements of the spectators, and refined the lowest. DFT tried 3 of its lowest paths, and a lower one may exist. Moves between sites, of the spectators too, are taken to be faster than the step.", "known_errors": ["Against 15 barriers of small molecules on Ru, Rh, Ir and NiAl, derived from measurements (three are those of functionals that match molecular beams, one of them RPBE), the mean absolute error was 0.41 eV (46% of the mean size) in rev-vdW-DF2, 0.50 (55%) in r²SCAN+rVV10, 0.35 (39%) in optB88-vdW and 0.16 (18%) in RPBE. On average rev-vdW-DF2 put the 7 from the gas 0.56 eV (77%) too low, the 5 splittings on the surface 0.29 eV (31%) too low and the 3 recombinations 0.28 eV (22%) too high. In rev-vdW-DF2, 29 differences between them of over 0.2 eV (0.87 on average) were 58% off, and 86% had the right sign. So rev-vdW-DF2 missed our pass mark (0.2 eV and 25%, with differences under 50% off and 85% right in sign). RPBE met it. Trends between faces are barely tested. No measured case had a halogen, a precursor or a large ligand, or was on Mo or a silicide.", "In all 26 whole reactions that were checked against tabulated enthalpies (of metal halides, carbonyls and RuO₄), all four methods put the way from the gaseous precursor to the film too far uphill, by a mean 1.6 to 1.9 eV a molecule (47% to 57% of the mean size). Their spread doesn't show this error, and how it's shared among the steps is unknown.", "That check is of clean faces. Among spectators only two values were checked, water's binding among O on Ru and CO's barrier to burning among O on Rh (with 0.44 of a layer, against the measured 0.5), and the mean absolute error was 0.18 eV (20% of the mean size) in rev-vdW-DF2, 0.33 (37%) in r²SCAN+rVV10, 0.18 (21%) in optB88-vdW and 0.27 (30%) in RPBE. These are too few for a pass.", "A lower arrangement may exist. A fragment that is no step's reactant has seldom had such a start.", "Of 161 random states and tops on covered faces, a search twice as long from another seed found one lower by over 0.1 eV for 29 (18%), by 1.12 eV at most, and only a higher one for 25. It found one for 1 of the 2 that had none.", "In 14 random cases with no spin in the narrower cells, VASP's r²SCAN+rVV10 gave the saddles' heights over their two ends within 0.008 eV of this program's on average (1.0% of their mean size), and 0.04 eV at worst."], "outcome": "The top is a saddle that was converged on DFT's forces, with a negative curvature along its mode. DFT relaxations from its two sides gave the structures before and after it. Those could stop at 0.05 eV/Å, so either may be a shelf and no true minimum.", "top_above_the_reactants_eV": {"covered": {"rev-vdW-DF2": 0.54, "r²SCAN+rVV10": 0.63, "optB88-vdW": 0.53, "RPBE": 0.49, "range": "0.14 eV, 26% of their mean size (0.10 eV without RPBE)"}, "clean": {"rev-vdW-DF2": 0.35, "r²SCAN+rVV10": 0.31, "optB88-vdW": 0.4, "RPBE": 0.47}}, "top_above_the_free_molecule_eV": {"covered": {"rev-vdW-DF2": -1.35, "r²SCAN+rVV10": -1.55, "optB88-vdW": -1.36, "RPBE": 0.22, "range": "1.77 eV, 158% of their mean size (0.20 eV without RPBE)", "signs": "differ, but only by RPBE's"}, "clean": {"rev-vdW-DF2": -1.34, "r²SCAN+rVV10": -1.52, "optB88-vdW": -1.33, "RPBE": -0.32}}, "rise_of_the_top_from_the_clean_face_eV": {"rev-vdW-DF2": -0.01, "r²SCAN+rVV10": -0.03, "optB88-vdW": -0.03, "RPBE": 0.54, "range": "0.57 eV, 374% of their mean size (0.02 eV without RPBE)", "signs": "too near zero to tell"}, "rates": {"about": "By transition-state theory, at kT/h over the highest in free energy of the top and the two sides, with no tunnelling, diffusion or count of equivalent paths. Where two fragments meet, a constant is per site, and is to be multiplied by both coverages. The adsorbate's atoms vibrate harmonically on a rigid slab, with imaginary modes and those under 50 cm⁻¹ raised to that, which understates the entropy of what is loosely bound. They leave out the layer's own vibrations and the entropy of its arrangements. The products apart have no energy here, so no rise to them is counted.", "°C": [200, 300, 400], "forward": {"rev-vdW-DF2_zero_point_change_to_the_top_eV": -0.01, "rev-vdW-DF2_prefactor_over_the_top_at_300_°C_per_s": "2.8e+12", "log10_rate_constant_per_s": {"rev-vdW-DF2": [6.8, 7.8, 8.5], "r²SCAN+rVV10": [5.8, 7.0, 7.8], "optB88-vdW": [6.9, 7.9, 8.6], "RPBE": [7.3, 8.2, 8.9], "range": [1.5, 1.2, 1.1], "range_without_RPBE": [1.1, 0.9, 0.8]}}, "from_the_gas": {"about": "Of an ideal gas that is trapped at every collision, and then either leaves or takes this step, on 15 sites a nm². It assumes a free way to where the path begins, which may be a ready hole in the layer, so the real chance may be orders of magnitude lower.", "collisions_per_site_and_s_at_10_Pa": [7000.0, 6400.0, 5900.0], "log10_chance_per_collision_if_the_way_in_is_free": {"rev-vdW-DF2": [0.0, 0.0, 0.0], "r²SCAN+rVV10": [0.0, 0.0, 0.0], "optB88-vdW": [0.0, 0.0, 0.0], "RPBE": [-7.5, -6.9, -6.5], "range": [7.5, 6.9, 6.5], "range_without_RPBE": [0.0, 0.0, 0.0]}}}, "in_rev-vdW-DF2": {"apart": {"AlCl3*": "Al to 2 Al and 1 Ni; Cl to 1 Ni"}, "along_the_path": {"before": {"eV_against_the_top_on_the_structures_mesh": -0.54, "parting_Al1–Cl4_Å": 2.26, "bonded": "Al to 2 Al and 1 Ni; Cl to 1 Ni"}, "top": {"eV_against_the_top_on_the_structures_mesh": 0.0, "parting_Al1–Cl4_Å": 3.06, "bonded": "Al to 2 Ni; Cl to 1 Ni"}, "after": {"eV_against_the_top_on_the_structures_mesh": -0.04, "parting_Al1–Cl4_Å": 3.52, "bonded": "Al to 2 Al and 2 Ni; Cl to 1 Ni; Al to a spectator's C"}}, "at_the_top": {"bonds_to_the_slab_Å": {"Al1–Ni(s)": [2.29, 2.85], "Cl4–Ni(s)": [2.3]}, "own_bonds_Å": {"Al1–Cl2": 2.17, "Al1–Cl3": 2.19}, "bader_charge_e": -0.17, "bader_charges_e": {"Al1": 2.05, "Cl2": -0.8, "Cl3": -0.8, "Cl4": -0.62}, "work_function_eV": {"the_layer_alone": 3.77, "with_it": 4.84}, "wavenumbers_cm-1": "86i 75 92 99 116 123 138 150 215 222 433 452", "to_the_nearest_spectators_Å": ["Cl4–H(l) 2.48", "Cl2–H(l) 2.48", "Al1–C(l) 2.68"], "structure_Å": "Al1 0.00 0.00 1.99; Cl2 -1.35 1.04 3.33; Cl3 1.62 -0.74 3.27; Cl4 1.58 2.62 2.12; Ni(s) 0.14 0.19 -0.29; Ni(s) -1.29 -2.03 0.46; Ni(s) 1.74 2.51 -0.17; H(l) -0.73 3.51 2.16; H(l) -3.42 0.11 2.31; C(l) -1.44 -2.21 2.50"}}, "doubts": ["The barrier to getting through the layer from the gas has no estimate here, and may be what limits this step."], "notes_on_the_results": {"doubts": ["The top, with the layer, moves an atom of the slab by about 0.8 Å, so it doesn't simply lie on the face as that was cut."]}, "run_times": ["a search for a fragment's layers with the learned potential PET-MAD (144 atoms): 3,710 s on 16 vCPUs (Intel Xeon).", "anneals by molecular dynamics, and relaxations with a learned potential, and not DFT (88 atoms): 107 s on one shared H100.", "relaxations with a learned potential, and not DFT (88 atoms): 1 s on one shared H100.", "rev-vdW-DF2 relaxation of a slab in our DFT code, 5 runs (88 atoms): 68 to 248 s each on 16 vCPUs (AMD EPYC, Intel Xeon).", "rev-vdW-DF2 single point on a slab in our DFT code, with a search for lower electronic states, 4 runs (88 to 92 atoms): 17 to 225 s each on 16 vCPUs (AMD EPYC).", "a search for a fragment's poses with the learned potential PET-MAD (68 atoms): 430 s on 16 vCPUs (AMD EPYC).", "a search for a step's saddles with the learned potential PET-MAD, 2 runs (68 to 92 atoms): 495 to 1,100 s each on 16 vCPUs (AMD EPYC, Intel Xeon).", "a search for a fragment's poses among spectators with the learned potential PET-MAD (92 atoms): 1,038 s on 16 vCPUs (Intel Xeon).", "rev-vdW-DF2 search for a saddle and its ends in our DFT code, with the learned potential PET-MAD choosing the steps (92 atoms): 1,321 s on 16 vCPUs (Intel Xeon).", "r²SCAN+rVV10 single point on a slab in our DFT code, with a search for lower electronic states, 2 runs (88 to 92 atoms): 126 to 369 s each on 16 vCPUs (AMD EPYC, Intel Xeon).", "optB88-vdW single point on a slab in our DFT code, with a search for lower electronic states, 2 runs (88 to 92 atoms): 24 to 44 s each on 16 vCPUs (AMD EPYC, Intel Xeon).", "RPBE single point on a slab in our DFT code, with a search for lower electronic states, 2 runs (88 to 92 atoms): 24 to 37 s each on 16 vCPUs (AMD EPYC).", "rev-vdW-DF2 force constants of an adsorbate by finite differences in our DFT code (92 atoms): 217 s on 16 vCPUs (AMD EPYC)."]}